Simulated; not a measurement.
{"formula": "NiWO(PO4)2", "space_group": "Pnma", "property": "band gap", "method": {"name": "HSE06, without phonons or spin–orbit coupling, but for the values that name the coupling", "program": "dft", "known_error": "In our tests on 44 magnetic insulators of 3d metals, HSE06 missed the measured gap, mostly an edge of absorption, by 0.7 eV on average, and was usually too wide."}, "notes": ["The least direct gap is taken within one spin.", "HSE06's band edges were sought on its k-mesh, at points where the ground state's bands lie at or near their edges, and where its own levels pointed to a narrower gap. So a place that symmetry doesn't fix is usually taken from those bands, and is only rough.", "Excitations within a partly filled d shell can absorb light far below this gap.", "That is with the moments along c, and is only an estimate, since a magnet's band edges may be other states in the two methods.", "Coordinates of k are in the reciprocal axes of the conventional cell.", "The remaining notes are on the crystal's structure and ground state.", "r²SCAN+U can choose the wrong magnetic order, or give one to a crystal that really has none."], "caution": "The crystal's structure or ground state is in some doubt; see the notes after the results.", "values": {"band_gap_eV": 3.11, "gap_type": "indirect", "valence_top_at": "Γ", "conduction_bottom_at": "near k = (0, 0.33, 0)", "least_direct_gap_eV": 3.25, "least_direct_gap_at": "near k = (0, 0.07, 0)", "band_gap_with_spin_orbit_eV": 3.03, "sizes_of_the_largest_moments_within_atomic_spheres_μB": {"Ni": 1.72}}, "structure": {"cell": {"a": 13.904, "b": 6.336, "c": 7.818}, "sites": [["Ni", "4a", 0, 0, 0], ["W", "4c", 0.1273, 0.25, 0.356], ["P", "4c", 0.3203, 0.25, 0.3826], ["P", "4c", 0.4415, 0.25, 0.8432], ["O", "4c", 0.0255, 0.25, 0.5301], ["O", "4c", 0.0605, 0.25, 0.1633], ["O", "4c", 0.236, 0.25, 0.5207], ["O", "4c", 0.2446, 0.25, 0.2253], ["O", "4c", 0.4741, 0.25, 0.6597], ["O", "8d", 0.1211, 0.5549, 0.3795], ["O", "8d", 0.1237, 0.5482, 0.883]], "relaxed_in": "r²SCAN+U (U = 2.4 eV on Ni and 3 eV on W)", "starting_structure": "a calculated one from the Materials Project"}, "ground_state": {"method": "r²SCAN+U", "program": "dft", "energy_above_hull_meV_per_atom": 59, "band_gap_eV": 2.23, "band_gap_with_spin_orbit_eV": 2.15, "magnetic_order": "ferromagnetic", "kind_of_order_is_decided_in_this_method": false}, "notes_on_the_results": {"notes": ["Both edges belong to the majority spin.", "The gap with spin–orbit coupling is HSE06's, less the 0.08 eV that the coupling takes from the gap in r²SCAN+U on this structure.", "The remaining notes are on the crystal's structure and ground state.", "The magnetic order is undecided, since the lowest states are too close to rank with confidence."]}, "run_times": {"this_property": ["HSE06 single point with band energies (52 atoms, 18 k-points, bands at 7 k-points, spin-polarised): 6.5 min on 32 vCPUs (Intel Xeon)."]}}